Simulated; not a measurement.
{"formula": "Ba2HfS4", "space_group": "I4/mmm", "property": "orbital make-up of the electronic states", "method": {"name": "r²SCAN+rVV10, with Löwdin's projections of the states", "program": "our DFT code", "known_error": "In our tests on 61 crystals, our DFT code and VASP agreed within 0.05 eV on a centre and 1 point on a share nine times in ten, but another choice of orbitals often changes a share by 10 to 60% of itself, and typically moves a centre by 0.1 eV, or by 0.3 for an early metal's d and 0.7 for a metal's p."}, "notes": ["Our DFT code projects the states on free atoms' orbitals, made orthogonal by Löwdin's method, and our own script averages over energy, so counts and shares are approximate.", "A shell's centre is the mean energy of the middle 80% of its filled states, over all its element's atoms, and its marks are the means around their 10% and 90% points. Its count includes its share of the bonds, so a formally empty shell has one too.", "Energies are from the valence-band top, and states are counted down to −17 eV. A shell may have gaps between its marks, so its centre is a mean and needn't be a level. Weight in a distant band can pull a mark far out, and the centre too.", "The shares of the highest filled and the lowest empty state are means over any states that are degenerate with them. Those within 0.3 eV can differ, since a flatter band nearby can outweigh that state.", "The rest of the states lies in shells that aren't named, such as most elements' outer s, or in no orbital, as between the atoms. Most metals' empty p shells aren't projected on, so their neighbours' counts and shares take in part of that weight.", "The empty d shell of Ba is projected on for the shares, and not for the counts.", "The d shell of Ba is wide enough to take in part of the neighbours' states, so its weight in the filled states can be too high.", "These states are calculated without spin–orbit coupling, which would split Ba 5p and Hf 5d.", "The remaining notes are on the crystal's structure and ground state.", "The gap in r²SCAN+rVV10 is typically 20 to 30% too narrow, by our tests."], "structure": {"cell": {"a": 4.925, "c": 15.732}, "sites": [["Ba", "4e", 0, 0, 0.3579], ["Hf", "2a", 0, 0, 0], ["S", "4c", 0, 0.5, 0], ["S", "4e", 0, 0, 0.1625]], "relaxed_in": "r²SCAN+rVV10", "starting_structure": "a calculated one from the Materials Project"}, "values": {"filled_shells": {"Ba 5p": {"electrons_per_atom": 6.0, "centre_eV": -12.14, "lower_mark_eV": -12.8, "upper_mark_eV": -11.2}, "Hf 5d": {"electrons_per_atom": 2.8, "centre_eV": null, "lower_mark_eV": null, "upper_mark_eV": -1.6}, "S 3p": {"electrons_per_atom": 5.1, "centre_eV": -1.79, "lower_mark_eV": -3.7, "upper_mark_eV": -0.4}}, "shares_within_0.3_eV_of_the_valence_band_top_percent": {"S 3p": 92, "Ba 5d": 5, "Hf 5d": 1, "the rest": 3}, "shares_within_0.3_eV_of_the_conduction_band_bottom_percent": {"Hf 5d": 82, "Ba 5d": 8, "S 3p": 5, "the rest": 5}, "shares_of_the_highest_filled_state_percent": {"S 3p": 97, "Ba 5d": 2, "the rest": 1}, "shares_of_the_lowest_empty_state_percent": {"Hf 5d": 87, "Ba 5d": 8, "the rest": 5}}, "ground_state": {"method": "r²SCAN+rVV10", "program": "our DFT code", "energy_above_hull_meV_per_atom": 1, "magnetic_order": "none"}, "notes_on_the_results": {"notes": ["Part of Hf 5d lies far down, among the s bands, which pull its lower mark down to −11.7 eV, and can pull its centre too, which comes out at −3.89 eV, so neither is given as a value.", "The highest energy at which Ba 5p holds most of the states is −12.06 eV, with no empty range between that and the next filled states."]}, "run_times": {"this_property": ["Our DFT code, r²SCAN+rVV10 single point with density of states, 2 runs (7 atoms, 6×6×6 k-mesh, 12×12×12 k-mesh for the density of states): 8 to 11 s each on 16 vCPUs (AMD EPYC).", "Of these, the runs added for the analysis of the shells used 2.1 vCPU-minutes.", "Of these, the runs added for the analysis of the band edges used 2.9 vCPU-minutes."]}}